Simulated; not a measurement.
{"formula": "Rb2SnO2", "space_group": "P2_12_12_1", "property": "Raman spectrum", "method": {"name": "harmonic modes at Γ, from force constants, Born charges and Raman tensors by perturbation theory in r²SCAN, with Placzek's formula for a powder's areas at 532 nm and 300 K, off resonance", "program": "The DFT code, with our own scripts for the modes, their symmetries and their areas", "known_error": "In our tests on 40 insulators, half of 110 measured Raman lines were met within 1.4%, and nine in ten within 7%; the line of largest area was the one that is measured strongest in 8 of 10 crystals (whose spectra we took from memory), and no efficiency was set against a measured one."}, "notes": ["Strongest means of largest area. Widths aren't calculated, and a narrow line may stand taller.", "Only a few kinds of bond are examined in naming a mode's motion, so it may also stretch others.", "Polar modes are given at their transverse frequencies, with only the Raman area that is scattered within about 15 cm⁻¹ of those. Their longitudinal and oblique waves scatter at other frequencies, and are left out of the lines, the total and the shares.", "Stability away from Γ wasn't calculated.", "The values leave out spin–orbit coupling.", "The remaining notes are on the crystal's structure and ground state.", "The gap in r²SCAN is typically 20 to 30% too narrow, by our tests."], "caution": "Some of these results are doubtful; see the notes after them.", "structure": {"cell": {"a": 5.776, "b": 7.503, "c": 11.277}, "sites": [["Rb", "4a", -0.0092, 0.107, 0.417], ["Rb", "4a", -0.0055, 0.6443, 0.7615], ["Sn", "4a", -0.0056, 0.6105, 0.4421], ["O", "4a", -0.0171, 0.4169, 0.564], ["O", "4a", 0.1527, 0.8028, 0.5475]], "relaxed_in": "r²SCAN", "starting_structure": "a measured one from the Crystallography Open Database"}, "values": {"lines_allowed_by_symmetry": 57, "strongest_line_cm-1": 566, "strongest_line_percent_of_area": 24, "strongest_line_efficiency_1e-9_per_cm_per_sr": 72, "total_efficiency_1e-9_per_cm_per_sr": 300, "lines": [{"frequency_cm-1": 31, "symmetry": "A", "area_percent_of_strongest": null, "kinetic_energy_and_motion": "Rb 62%, Sn 29%"}, {"frequency_cm-1": 38, "symmetry": "B1", "area_percent_of_strongest": null, "kinetic_energy_and_motion": "Sn 56%, Rb 33%"}, {"frequency_cm-1": 38, "symmetry": "B2", "area_percent_of_strongest": null, "kinetic_energy_and_motion": "Rb 64%, Sn 29%"}, {"frequency_cm-1": 42, "symmetry": "A", "area_percent_of_strongest": null, "kinetic_energy_and_motion": "Rb 63%, Sn 31%"}, {"frequency_cm-1": 45, "symmetry": "B2", "area_percent_of_strongest": null, "kinetic_energy_and_motion": "Rb 99%"}, {"frequency_cm-1": 47, "symmetry": "B1", "area_percent_of_strongest": null, "kinetic_energy_and_motion": "Rb 98%"}, {"frequency_cm-1": 49, "symmetry": "A", "area_percent_of_strongest": null, "kinetic_energy_and_motion": "Rb 98%"}, {"frequency_cm-1": 50, "symmetry": "B3", "area_percent_of_strongest": null, "kinetic_energy_and_motion": "Rb 71%, Sn 15%"}, {"frequency_cm-1": 58, "symmetry": "A", "area_percent_of_strongest": "<1", "kinetic_energy_and_motion": "Rb 70%, Sn 15%, O 15%"}, {"frequency_cm-1": 60, "symmetry": "B3", "area_percent_of_strongest": 1, "kinetic_energy_and_motion": "Rb 68%, Sn 23%"}, {"frequency_cm-1": 69, "symmetry": "B3", "area_percent_of_strongest": 1, "kinetic_energy_and_motion": "Rb 73%, Sn 21%"}, {"frequency_cm-1": 73, "symmetry": "A", "area_percent_of_strongest": 3, "kinetic_energy_and_motion": "Rb 90%"}, {"frequency_cm-1": 73, "symmetry": "B1", "area_percent_of_strongest": "<1", "kinetic_energy_and_motion": "Rb 73%, Sn 19%"}, {"frequency_cm-1": 74, "symmetry": "B2", "area_percent_of_strongest": "<1", "kinetic_energy_and_motion": "Rb 84%"}, {"frequency_cm-1": 78, "symmetry": "B2", "area_percent_of_strongest": "<1", "kinetic_energy_and_motion": "Rb 72%, Sn 24%"}, {"frequency_cm-1": 78, "symmetry": "B3", "area_percent_of_strongest": "<1", "kinetic_energy_and_motion": "Rb 60%, Sn 33%"}, {"frequency_cm-1": 83, "symmetry": "B2", "area_percent_of_strongest": 4, "kinetic_energy_and_motion": "Rb 77%, Sn 17%"}, {"frequency_cm-1": 86, "symmetry": "B1", "area_percent_of_strongest": 1, "kinetic_energy_and_motion": "Rb 88%"}, {"frequency_cm-1": 87, "symmetry": "A", "area_percent_of_strongest": "<1", "kinetic_energy_and_motion": "Rb 72%, Sn 22%"}, {"frequency_cm-1": 93, "symmetry": "B1", "area_percent_of_strongest": 1, "kinetic_energy_and_motion": "Rb 79%, Sn 17%"}, {"frequency_cm-1": 94, "symmetry": "B2", "area_percent_of_strongest": 1, "kinetic_energy_and_motion": "Rb 75%, Sn 20%"}, {"frequency_cm-1": 96, "symmetry": "A", "area_percent_of_strongest": 2, "kinetic_energy_and_motion": "Rb 63%, Sn 30%"}, {"frequency_cm-1": 98, "symmetry": "B3", "area_percent_of_strongest": "<1", "kinetic_energy_and_motion": "Rb 90%"}, {"frequency_cm-1": 103, "symmetry": "B3", "area_percent_of_strongest": 5, "kinetic_energy_and_motion": "Rb 82%, Sn 16%"}, {"frequency_cm-1": 105, "symmetry": "B1", "area_percent_of_strongest": "<1", "kinetic_energy_and_motion": "Rb 77%, Sn 19%"}, {"frequency_cm-1": 106, "symmetry": "A", "area_percent_of_strongest": 5, "kinetic_energy_and_motion": "Sn 53%, Rb 37%"}, {"frequency_cm-1": 116, "symmetry": "B3", "area_percent_of_strongest": 40, "kinetic_energy_and_motion": "Sn 45%, Rb 40%"}, {"frequency_cm-1": 120, "symmetry": "B2", "area_percent_of_strongest": 2, "kinetic_energy_and_motion": "Rb 54%, Sn 41%"}, {"frequency_cm-1": 123, "symmetry": "B1", "area_percent_of_strongest": "<1", "kinetic_energy_and_motion": "Rb 75%, Sn 20%"}, {"frequency_cm-1": 139, "symmetry": "A", "area_percent_of_strongest": 32, "kinetic_energy_and_motion": "Sn 51%, Rb 32%, O 17%"}, {"frequency_cm-1": 144, "symmetry": "B3", "area_percent_of_strongest": 18, "kinetic_energy_and_motion": "Rb 49%, Sn 40%"}, {"frequency_cm-1": 153, "symmetry": "B2", "area_percent_of_strongest": 4, "kinetic_energy_and_motion": "Sn 63%, O 24%"}, {"frequency_cm-1": 154, "symmetry": "B1", "area_percent_of_strongest": 26, "kinetic_energy_and_motion": "Sn 62%, O 24%"}, {"frequency_cm-1": 162, "symmetry": "A", "area_percent_of_strongest": 5, "kinetic_energy_and_motion": "O 86%"}, {"frequency_cm-1": 163, "symmetry": "B3", "area_percent_of_strongest": 2, "kinetic_energy_and_motion": "O 86%"}, {"frequency_cm-1": 175, "symmetry": "B2", "area_percent_of_strongest": 4, "kinetic_energy_and_motion": "O 82%"}, {"frequency_cm-1": 176, "symmetry": "B1", "area_percent_of_strongest": 11, "kinetic_energy_and_motion": "O 84%"}, {"frequency_cm-1": 235, "symmetry": "B1", "area_percent_of_strongest": 4, "kinetic_energy_and_motion": "O 89%"}, {"frequency_cm-1": 237, "symmetry": "B2", "area_percent_of_strongest": 5, "kinetic_energy_and_motion": "O 90%"}, {"frequency_cm-1": 249, "symmetry": "A", "area_percent_of_strongest": 30, "kinetic_energy_and_motion": "O 92%"}, {"frequency_cm-1": 253, "symmetry": "B3", "area_percent_of_strongest": 3, "kinetic_energy_and_motion": "O 91%"}, {"frequency_cm-1": 275, "symmetry": "A", "area_percent_of_strongest": 10, "kinetic_energy_and_motion": "O 89%"}, {"frequency_cm-1": 279, "symmetry": "B3", "area_percent_of_strongest": "<1", "kinetic_energy_and_motion": "O 86%"}, {"frequency_cm-1": 304, "symmetry": "B1", "area_percent_of_strongest": 4, "kinetic_energy_and_motion": "O 92%"}, {"frequency_cm-1": 306, "symmetry": "B3", "area_percent_of_strongest": 1, "kinetic_energy_and_motion": "O 77%, Sn 23%"}, {"frequency_cm-1": 307, "symmetry": "B2", "area_percent_of_strongest": "<1", "kinetic_energy_and_motion": "O 92%"}, {"frequency_cm-1": 309, "symmetry": "A", "area_percent_of_strongest": 13, "kinetic_energy_and_motion": "O 76%, Sn 23%"}, {"frequency_cm-1": 364, "symmetry": "B1", "area_percent_of_strongest": 3, "kinetic_energy_and_motion": "O 83%, Sn 17%"}, {"frequency_cm-1": 379, "symmetry": "B2", "area_percent_of_strongest": 1, "kinetic_energy_and_motion": "O 86%"}, {"frequency_cm-1": 491, "symmetry": "A", "area_percent_of_strongest": 8, "kinetic_energy_and_motion": "O 93%; stretches Sn–O"}, {"frequency_cm-1": 492, "symmetry": "B3", "area_percent_of_strongest": 3, "kinetic_energy_and_motion": "O 93%; stretches Sn–O"}, {"frequency_cm-1": 510, "symmetry": "B1", "area_percent_of_strongest": 2, "kinetic_energy_and_motion": "O 88%; stretches Sn–O"}, {"frequency_cm-1": 519, "symmetry": "B2", "area_percent_of_strongest": 5, "kinetic_energy_and_motion": "O 89%; stretches Sn–O"}, {"frequency_cm-1": 563, "symmetry": "A", "area_percent_of_strongest": 8, "kinetic_energy_and_motion": "O 89%; stretches Sn–O"}, {"frequency_cm-1": 566, "symmetry": "B3", "area_percent_of_strongest": 100, "kinetic_energy_and_motion": "O 90%; stretches Sn–O"}, {"frequency_cm-1": 603, "symmetry": "B1", "area_percent_of_strongest": 6, "kinetic_energy_and_motion": "O 94%; stretches Sn–O"}, {"frequency_cm-1": 620, "symmetry": "B2", "area_percent_of_strongest": 32, "kinetic_energy_and_motion": "O 93%; stretches Sn–O"}], "optical_modes_by_where_symmetry_allows_them": {"Raman": "15A", "Raman and infrared": "14B1 + 14B2 + 14B3"}, "mean_electronic_permittivity": 3.54}, "ground_state": {"method": "r²SCAN", "program": "dft", "energy_above_hull_meV_per_atom": 0, "magnetic_order": "none"}, "notes_on_the_results": {"notes": ["Its lines under 50 cm⁻¹ aren't counted among the strongest, in the shares or in the efficiencies. They lie close to the laser's own line, and their areas go nearly as the inverse square of an unsure frequency. As calculated, and in percent of the strongest line above 50 cm⁻¹, those areas are 10 at 31, under 1 at 38, under 1 at 38, 5 at 42, under 1 at 45, 6 at 47, 4 at 49 and 2 at 50 cm⁻¹.", "In the vibration at 566 cm⁻¹, with the largest move of an atom taken as 0.1 Å, the first-order changes of length include −0.11 to +0.11 Å for Sn–O (2.00 to 2.08 Å long, and changing most at 2.00) and −0.10 to +0.10 Å for Rb–O (2.81 to 2.95 Å long, and changing most at 2.84).", "For the three strongest lines above 50 cm⁻¹, the sites with at least 15% of the kinetic energy are: O1 (89%) in the B3 line at 566 cm⁻¹; Sn (45%), Rb1 (24%) and Rb2 (16%) in the B3 line at 116 cm⁻¹; Sn (51%) and Rb2 (19%) in the A line at 139 cm⁻¹. An element's sites are numbered in the structure's order.", "With a least direct gap of only 2.54 eV in r²SCAN, the Raman strengths are rough, and in our test a gap of 1.2 eV gave ZnO the wrong strongest line. They grow fast as a gap narrows, so any error in the gap shows in them, and a laser of 2.33 eV that is near the real gap, or above it, gives other strengths, by resonance."]}, "run_times": {"this_property": ["r²SCAN DFPT Γ-point phonons, permittivity and Born charges with their ground state (20 atoms, 36 k-points, further k-points of its own for the field's response): 2.5 min on 16 vCPUs (Intel Xeon).", "r²SCAN DFPT Raman tensors and χ⁽²⁾ with their ground state (20 atoms, 24 k-points, further k-points of its own for the field's response): 48 s on 16 vCPUs (AMD EPYC).", "Together these used 53 vCPU-minutes."]}}